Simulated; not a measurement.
{"formula": "TaTe4", "space_group": "P4/mcc", "property": "core-level binding energy in X-ray photoemission", "of": {"line": "Te 3d5/2"}, "method": {"name": "HSE06 without the valence electrons' spin–orbit coupling, with a core electron lifted to the Fermi level on one atom in a supercell of 40 atoms, and the valence electrons relaxed (ΔSCF)", "program": "dft", "known_error": "In our tests without moments, this calculation in HSE06 put 15 measured lines of elements past Ti too low by 0.4 to 2.8 eV, so only differences between one element's crystals should be set against measurements."}, "notes": ["The energies are the calculation's own, with no measured line to set their scale. In the supercell, the DFT code's search for a lower state of the electrons was off. Satellites, vibrations and surfaces are left out.", "The remaining notes are on the crystal's structure and ground state.", "A real form can lie above another if it is made at high pressure or temperature. DFT can also misrank two forms, as r²SCAN puts rutile above anatase, and hcp Co above bcc."], "values": {"binding_energy_from_the_fermi_level_eV": 569.93, "counted_from": "the Fermi level"}, "structure": {"cell": {"a": 6.551, "c": 6.859}, "sites": [["Ta", "2a", 0, 0, 0.25], ["Te", "8m", 0.1419, 0.3243, 0]], "relaxed_in": "r²SCAN+rVV10", "starting_structure": "a calculated one from the Materials Project"}, "ground_state": {"method": "r²SCAN+rVV10", "program": "dft", "energy_above_hull_meV_per_atom": 17, "magnetic_order": "none"}, "notes_on_the_results": {"notes": ["The same calculation in plain r²SCAN gives 572.57 eV. Part of that difference is the core's own, and alike in all of the element's crystals.", "The remaining notes are on the crystal's structure and ground state.", "The crystal lies 17 meV per atom above another structure of this formula, one from the Materials Project in space group P4/ncc."]}, "run_times": {"this_property": ["HSE06 single point (10 atoms, 108 k-points): 37 s on 16 vCPUs (AMD EPYC).", "HSE06 ΔSCF core-level binding energy from a ground state and a spin-polarised core-hole run (40 atoms, 3×3×3 k-mesh): 67 min on 32 vCPUs (Intel Xeon).", "r²SCAN+rVV10 single point (10 atoms, 108 k-points): 11 s on 4 vCPUs (AMD EPYC).", "r²SCAN single point (10 atoms, 108 k-points): 11 s on 4 vCPUs (AMD EPYC).", "r²SCAN ΔSCF core-level binding energy from a ground state and a spin-polarised core-hole run (40 atoms, 3×3×3 k-mesh): 5.0 min on 16 vCPUs (AMD EPYC).", "Together these used 37 vCPU-hours."]}}